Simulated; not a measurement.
{"property": "adsorption energy", "adsorbate": "NH2", "adsorbate_name": "amino radical", "adsorbate_formula": "H2N", "surface": "bare cubic TaN(100), distorted", "series": ["Adsorption of NHx on bare cubic TaN(100), distorted, changing the number of H", "Adsorption of the radicals CH3, NH2, OH and F on bare cubic TaN(100), distorted, changing the element", "Adsorption of NH2 on the bare (100) faces of cubic nitrides and carbides, changing the compound"], "definition": "The energy of the slab with one adsorbate, less those of the relaxed clean slab and the free adsorbate, so that a negative one means binding. It has no zero-point, thermal or spin–orbit term.", "method": "Plane-wave PAW DFT, with a dipole correction and Gaussian smearing of 0.2 eV, extrapolated to none. r²SCAN+rVV10 relaxed the slabs at a cutoff of 570 eV with a Γ-centred 3×3 mesh. rev-vdW-DF2, vdW-DF2 and RPBE each relaxed the lowest structure and its references again, with no search of its own (so a looser form may be lower in it) and with the slab scaled to its own lattice, at 510 eV (570 for vdW-DF2). The free adsorbate is in a box, at Γ with 0.01 eV of smearing. The DFT code's cutoffs are the middle of a smooth edge, and its single points have its search for lower electronic states. The slab's runs have no spin, and that with the adsorbate was tested for a magnetic state.", "slab": "The slab was cut from the bulk crystal, with 3 atomic layers. The lowest is held at the bulk's places. The best arrangements from annealing with the learned potential PET-MAD-S were at most 0.01 eV lower in DFT. Its cell has 48 Ta and 48 N, and one adsorbate on one side, which is 0.65 per nm².", "search": "The learned potential PET-MAD with D3 and another learned potential proposed poses from 208 starts and 24 further moves. DFT took a few steps in 10 trials, and went on to relax 2. The search was for the whole molecule, and didn't look for its reactions, whose products may lie much lower. Starts were put in contact, so a barrier may lie between the gas and a structure here.", "known_errors": "Against 5 measured energies of small molecules on RuO₂, IrO₂ and TiN, r²SCAN+rVV10 failed our check. It missed them by 0.47 eV on average (41% of their mean), mostly binding too strongly. The other methods' errors in the energies were 31% in rev-vdW-DF2, 17% in vdW-DF2 and 36% in RPBE. Against the RPA on its own structures, on Cu, Ru, Mo and TiN, r²SCAN+rVV10 bound molecules more strongly by 0.42 eV on average (44%, in 38 cases), and atoms and radicals by 0.45 eV (12%, in 17). rev-vdW-DF2 did so by 21% and 13%. In 70 random cases, two searches that were at least as thorough as this one differed by over 0.05 eV in five (by up to 1.2 eV, or about 50%), and in a sixth only one of them found a minimum with the molecule whole. So a lower structure is missed in a few per cent or more. In 25 cases, 1.3 to 2 times the area moved the energy by 0.02 eV on average (1%), and 0.19 at most. On ten metallic faces two more held layers moved CO's and O's energies by 0.06 eV on average (2%), and by 0.13 at most. ", "notes": ["Real cubic TaN has vacancies. This perfect, thin slab distorts, which lifts one top N in four and lowers the energy by about 0.17 eV for each top Ta. That pattern is this cell's, not a measured one, and an adsorbate can change it.", "The energies here count from a higher, metastable form."], "adsorption_energy_eV": {"r²SCAN+rVV10": -3.73, "rev-vdW-DF2": -3.73, "vdW-DF2": -3.38, "RPBE": -3.11}, "agreement": "The 4 functionals agree on the sign. They span 0.62 eV, or 17% of r²SCAN+rVV10's value.", "in_r²SCAN+rVV10": {"geometry": {"about": "A bond here is a distance within 0.4 Å of the sum of two covalent radii, or 0.3 Å with H.", "binding": "Its N is bonded to 2 Ta of the surface.", "bonds_to_the_surface": {"adsorbate N (which had bonds to 2 H) to surface Ta (which had 5 N among its neighbours)": {"ang": [2.25, 2.26], "bond_index_ICOBI": [0.55, 0.55]}}, "height_of_its_lowest_N_over_the_outermost_N_ang": 1.65, "its_most_changed_bonds_free_and_adsorbed_ang": {"N–H": [[1.026, 1.014], [1.026, 1.015]]}, "angles_free_and_adsorbed_deg": {"at its bonded N": [[102.8], [108.4]]}, "largest_move_in_the_slab_but_for_H_ang": {"N": 0.39}, "shortest_distance_to_its_periodic_images_ang": 10.76}, "parts_of_the_energy_eV": {"straining_the_slab": 0.66, "straining_the_adsorbate": 0.03, "joining_the_two_in_those_shapes": -4.42}, "rVV10's_term_within_the_whole_eV": -0.15, "bader_charges_e": {"net_on_the_adsorbate's_atoms": -0.58, "at_its_closest_bonds_before_and_after": {"adsorbate N (which had bonds to 2 H)": [-0.67, -1.29], "surface Ta (which had 5 N among its neighbours)": [1.81, 1.9]}}, "dipole_of_the_free_adsorbate_debye": 1.77, "work_function_clean_and_covered_eV": [3.35, 3.23], "d_band_centre_of_the_clean_site_from_the_fermi_level_eV": {"Ta": 0.54}, "moments_muB": {"free_adsorbate": 1.0, "clean_slab": 0.0, "slab_with_the_adsorbate": 0.0, "of_which_on_the_adsorbate_by_hirshfeld": 0.0}, "vibrations": {"about": "Harmonic and unscaled. The slab is fixed. Modes against the surface are rough, and those under 100 cm⁻¹ aren't listed.", "free_per_cm": [3455, 3361, 1531], "adsorbed_per_cm": [3555, 3456, 1541, 813, 752, 660, 475, 268, 234], "change_of_zero_point_energy_on_adsorption_eV": 0.21}, "other_relaxed_structures": [{"binding": "Its N is bonded to 1 Ta of the surface.", "closest_bonds": ["adsorbate N (which had bonds to 2 H) to surface Ta (which had 5 N among its neighbours), 1.99 Å"], "energy_from_the_same_zero_eV": -3.68}], "structure": {"about": "In Å, from the slab's nearest atom, with z along the outward normal.", "cell_ang": [[12.409, 0.0, 0.0], [0.0, 12.409, 0.0], [0.0, 0.0, 22.0]], "adsorbate": ["N -0.12 1.34 1.81", "H -0.97 1.34 2.36", "H 0.67 1.34 2.44"], "nearest_atoms_of_the_slab": ["Ta 0.00 0.00 0.00", "Ta 0.00 2.69 0.00", "N 1.72 1.34 0.12", "N -1.75 1.34 -0.15", "N 1.42 -1.73 0.18", "N 1.42 4.42 0.18", "Ta -3.31 3.01 -0.18", "Ta -3.31 -0.32 -0.18", "Ta 3.01 -0.30 -0.21", "Ta 3.01 2.99 -0.21"]}}, "as_the_other_functionals_relaxed_it": {"rev-vdW-DF2": {"lattice_longer_by_percent": 0.4, "bond_from_its_N_to_Ta_ang": 2.27}, "vdW-DF2": {"lattice_longer_by_percent": 2.9, "bond_from_its_N_to_Ta_ang": 2.29}, "RPBE": {"lattice_longer_by_percent": 1.2, "bond_from_its_N_to_Ta_ang": 2.29}}, "orbital_levels_from_the_vacuum_eV": {"about": "An empty level within 1.2 eV of the vacuum is left out.", "r²SCAN+rVV10": {"free_adsorbate": {"highest_filled": -7.51, "lowest_empty": -3.56}}}, "runs_below": "They are those on the slab with its adsorbate, and any that ran out of memory. The references' had like inputs, and are left out with their warnings. The first steps were stopped after six on purpose, which the DFT code can call a failure.", "run_times": ["run in the DFT code that needed more memory, 14 runs: 146 to 680 s each on 8 vCPUs (AMD EPYC, Intel Xeon).", "relaxations with a learned potential, and not DFT (99 atoms): 31 s on one shared H100.", "search for poses with the learned potential PET-MAD-S 1.6.0 and D3 (99 atoms): 587 s on 16 vCPUs (Intel Xeon).", "r²SCAN+rVV10 first steps from several poses in the DFT code, 3 runs (99 atoms): 967 to 1,992 s each on 16 vCPUs (AMD EPYC).", "r²SCAN+rVV10 relaxation, 2 runs (99 atoms): 404 to 558 s each on 16 vCPUs (AMD EPYC, Intel Xeon).", "r²SCAN+rVV10 forces at displaced structures, for vibrations, in the DFT code (99 atoms): 2,720 s on 16 vCPUs (AMD EPYC).", "run in the DFT code that needed more memory: 1,417 s on 16 vCPUs (AMD EPYC).", "r²SCAN+rVV10 single point (99 atoms): 7,731 s on 32 vCPUs (Intel Xeon).", "r²SCAN+rVV10 single point (99 atoms): 445 s on 16 vCPUs (AMD EPYC).", "rev-vdW-DF2 relaxation (99 atoms): 480 s on 16 vCPUs (AMD EPYC).", "rev-vdW-DF2 single point (99 atoms): 145 s on 16 vCPUs (AMD EPYC).", "vdW-DF2 relaxation (99 atoms): 543 s on 16 vCPUs (AMD EPYC).", "vdW-DF2 single point (99 atoms): 176 s on 16 vCPUs (AMD EPYC).", "RPBE relaxation (99 atoms): 916 s on 8 vCPUs (AMD EPYC).", "RPBE single point (99 atoms): 132 s on 16 vCPUs (AMD EPYC)."]}